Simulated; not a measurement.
{"formula": "KGdP4O12", "space_group": "C2/c", "property": "electric field gradients and quadrupole couplings", "method": {"name": "r²SCAN", "program": "dft", "known_error": "In our tests on 74 crystals, none a known magnet or with a U, 83 quadrupole couplings lay typically 10% from the measured ones, but small ones can be far off, and in four salts with nearly degenerate d orbitals Fe's Mössbauer splittings were mostly 1.6 to 3 times too large."}, "notes": ["The gradients are for atoms at rest. Vzz is the tensor's principal value of largest size. A coupling is the size of eQVzz/h, for the isotope's tabulated quadrupole moment Q (Stone, IAEA, INDC(NDS)-0833, 2021). A site's number counts its element's sites in the structure's order.", "Spin–orbit coupling is left out, which can move the gradients at and beside Gd. In our tests it moved some heavy elements' by next to nothing, and Bi's in Bi₂Se₃ by over half.", "The gradient at Gd is less sure than the known error says: in our tests on three metals, Gd's was 0.4 to 1.6 times the measured one.", "The gradients are those of the magnetic state, whose order, uneven filling of the orbitals or slight distortion can give a site a gradient or an asymmetry that the structure's symmetry forbids. Where it makes a site's atoms differ, the largest is given. An NQR line leaves out the hyperfine field of that order, which would split it.", "The remaining notes are on the crystal's structure and ground state.", "The gap in r²SCAN is typically 20 to 30% too narrow, by our tests.", "r²SCAN can choose the wrong magnetic order, or give one to a crystal that really has none."], "caution": "Some of these results are doubtful; see the notes after them.", "structure": {"cell": {"a": 7.847, "b": 12.37, "c": 10.522, "beta": 110.78}, "sites": [["K", "4e", 0, 0.1837, 0.25], ["Gd", "4e", 0, 0.8805, 0.25], ["P", "8f", 0.0422, 0.3285, 0.9991], ["P", "8f", 0.2179, 0.4771, 0.4399], ["O", "8f", 0.0588, 0.2429, 0.5983], ["O", "8f", 0.0688, 0.428, 0.9125], ["O", "8f", 0.0948, 0.3722, 0.4293], ["O", "8f", 0.1491, 0.0126, 0.4184], ["O", "8f", 0.2117, 0.2989, 0.1138], ["O", "8f", 0.2196, 0.0264, 0.6771]], "relaxed_in": "r²SCAN", "starting_structure": "a measured one from the Crystallography Open Database"}, "values": {"sites": {"K": {"Vzz_1e21_V_per_m2": -1.28, "asymmetry": 0.37, "Vzz_axis": "along b", "isotope": "39K", "quadrupole_coupling_size_MHz": 1.87, "highest_NQR_line_MHz": 0.953}, "Gd": {"Vzz_1e21_V_per_m2": -4.23, "asymmetry": 0.96, "isotope": "155Gd", "quadrupole_coupling_size_MHz": 130, "highest_NQR_line_MHz": 74.3}, "P1": {"Vzz_1e21_V_per_m2": -7.38, "asymmetry": 0.67}, "P2": {"Vzz_1e21_V_per_m2": -7.94, "asymmetry": 0.59}, "O1": {"Vzz_1e21_V_per_m2": 8.45, "asymmetry": 0.1, "isotope": "17O", "quadrupole_coupling_size_MHz": 5.23, "highest_NQR_line_MHz": 1.57}, "O2": {"Vzz_1e21_V_per_m2": 13.6, "asymmetry": 0.25, "isotope": "17O", "quadrupole_coupling_size_MHz": 8.4, "highest_NQR_line_MHz": 2.49}, "O3": {"Vzz_1e21_V_per_m2": 13.7, "asymmetry": 0.44, "isotope": "17O", "quadrupole_coupling_size_MHz": 8.48, "highest_NQR_line_MHz": 2.45}, "O4": {"Vzz_1e21_V_per_m2": 8.56, "asymmetry": 0.34, "isotope": "17O", "quadrupole_coupling_size_MHz": 5.3, "highest_NQR_line_MHz": 1.56}, "O5": {"Vzz_1e21_V_per_m2": 8.63, "asymmetry": 0.36, "isotope": "17O", "quadrupole_coupling_size_MHz": 5.34, "highest_NQR_line_MHz": 1.57}, "O6": {"Vzz_1e21_V_per_m2": 8.68, "asymmetry": 0.21, "isotope": "17O", "quadrupole_coupling_size_MHz": 5.37, "highest_NQR_line_MHz": 1.6}}}, "ground_state": {"method": "r²SCAN", "program": "dft", "energy_above_hull_meV_per_atom": 0, "magnetic_order": "ferromagnetic", "kind_of_order_is_decided_in_this_method": false}, "notes_on_the_results": {"notes": ["Where the asymmetry is near 1, Vzz's sign and axis say little.", "The remaining notes are on the crystal's structure and ground state.", "The magnetic order is undecided, since the lowest states are too close to rank with confidence."]}, "run_times": {"this_property": ["r²SCAN single point with electric field gradients (36 atoms, 100 k-points, spin-polarised): 68 s on 16 vCPUs (AMD EPYC)."]}}